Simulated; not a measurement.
{"formula": "BaGeRuO5", "space_group": "C2/c", "property": "effective masses", "method": {"name": "r²SCAN without spin–orbit coupling or phonons, as the bare bands' conductivity masses, averaged over each edge's carriers at 300 K", "program": "The DFT code and BoltzTraP2 26.3.1", "known_error": "We have no test on magnets or on bands as narrow as its holes', whose masses depend strongly on the functional, and whose real carriers often hop as small polarons."}, "notes": ["A carrier's mass is the harmonic mean over directions.", "The distance to the next band is the least at one k-point, among the states within 0.1 eV of the edge.", "The moments are held in their order, which a real crystal may have lost at 300 K. Another order, even of nearly the same energy, can halve or double a heavy mass.", "The remaining notes are on the crystal's structure and ground state.", "r²SCAN can choose the wrong magnetic order, or give one to a crystal that really has none."], "caution": "Some of these results are doubtful; see the notes after them.", "values": {"electron_mass_mₑ": 1.0, "electron_masses_by_direction_mₑ": {"along c": 0.41, "normal to the bc plane": 2.7, "along b": 7.6}, "electron_density_of_states_mass_mₑ": 1.6, "effective_density_of_conduction_states_at_300_K_per_cm3": 5.3e+19, "distance_to_the_next_conduction_band_of_its_spin_eV": 0.0, "hole_mass_mₑ": 3.6, "hole_masses_by_direction_mₑ": {"at 4° from the normal to the bc plane": 2.4, "along b": 2.9, "at 4° from c": 15}, "hole_density_of_states_mass_mₑ": 4.3, "effective_density_of_valence_states_at_300_K_per_cm3": 2.2e+20, "distance_to_the_next_valence_band_of_its_spin_eV": 0.01}, "structure": {"cell": {"a": 6.975, "b": 9.457, "c": 7.263, "beta": 113.86}, "sites": [["Ba", "4e", 0, 0.34, 0.25], ["Ge", "4e", 0, 0.6963, 0.25], ["Ru", "4a", 0, 0, 0], ["O", "4e", 0, 0.0458, 0.25], ["O", "8f", 0.0963, 0.2016, 0.6036], ["O", "8f", 0.1939, 0.4188, 0.916]], "relaxed_in": "r²SCAN", "starting_structure": "a calculated one from the Alexandria database"}, "ground_state": {"method": "r²SCAN", "program": "dft", "energy_above_hull_meV_per_atom": 56, "magnetic_order": "antiferromagnetic"}, "notes_on_the_results": {"notes": ["The gap of these bands, 0.58 eV, is well under HSE06's, 2.06, but HSE06 can overstate the gaps of such compounds, so either may be the nearer.", "The real crystal may be a metal, without these band edges.", "The magnetic cell is twice as large as the crystal's primitive cell. That folds the bands, so the next band can be the same one, brought from another wavevector.", "The remaining notes are on the crystal's structure and ground state.", "Without a U, the gap in r²SCAN of a compound with moments on an open d shell can be several times too narrow.", "The ground state leaves out spin–orbit coupling, which is strong on Ru, and can change or remove the moments, and with them the order and any gap."]}, "run_times": {"this_property": ["r²SCAN single point with band energies, 6 runs (32 atoms, 90 k-points, spin-polarised): from 26 s (bands at 9 k-points) to 2.6 min (bands at 280 k-points) on 16 vCPUs (AMD EPYC), summing to 10 min.", "BoltzTraP2, band interpolation and Boltzmann transport (32 atoms, 12 bands, 565 irreducible k-points): 23 s on 4 vCPUs (AMD EPYC).", "Together these used 2.7 vCPU-hours."]}}